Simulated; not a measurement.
{"film": "amorphous In–Sn–Zn oxide (In:Sn:Zn = 1:1:1)", "defect": "a proton", "series": "Protons in whole cells of amorphous oxides, from film to film", "method": "Plane-wave PAW DFT in our DFT code, at the one k-point (¼, ¼, ¼) and at the film's own fixed lattice. r²SCAN found the structures, with the middle of a smooth cutoff at 330 eV in the searches and then at 540 eV. HSE06, DD-PBE0 and HISS are single points at those structures, at 510 eV. DD-PBE0 has 1/ε∞ = 0.256 of exact exchange, by the film's calculated ε∞, and HISS is a double range-separated hybrid. An even number of electrons was relaxed without spin, and then tested for a lower magnetic state in r²SCAN, but not in the hybrids. \"HSE06, relaxed\" has each structure converged again in HSE06. The search alone was at the k-point (½, ½, ½). A site is named by the metals about its O in the perfect film. The proton was relaxed from three starts on every O, and from more on the lower ones, with no anneal of the film. The hydride was relaxed in holes throughout the cell, and again about the lowest. A minimum or a hop wasn't kept if its atoms that move over 0.5 Å are 20 or more, and form a chain across the cell, and so join their own images. A glass can relax for good when it's disturbed. So at low or limiting minima the defect was undone and the film relaxed, and any gain of over 0.05 eV was added back there, and at each minimum that is nearer to that film than to the first. That test can miss a gain, so a low site may still owe some of its depth to one. It can also find a gain that a form hadn't taken, which puts that form too high. H⁻ was also searched at a few single sites of the same cell, at (¼, ¼, ¼) and with its hops. The lowest of those forms count too where, after tests for a chain and for a gain, they lie clearly under the others in r²SCAN or in a hybrid's single point. At −1, H was also searched throughout the cell as a hydroxyl beside two electrons that metals trap, mostly by drawing two metals together as the O between them made way, or by making room for a lone pair on any Sn, Sb or Ge. That search was at (¼, ¼, ¼), and passed over any form whose undoing left the glass itself lower. Each such form has its own correction for images. It had no hops, so how fast it arises is unknown. Hops between those minima were then tried in rounds, the likeliest to carry the flow first, by nudged elastic bands or from guessed saddles, and each saddle was converged and relaxed down both sides. It gets the lesser of their gains, and lies no lower than either. A converged elastic band also joins its own ends, at its top, and a low one that failed to was run longer, with twice the images. A band can step over a narrow saddle or a gain, or pass through a minimum or a hop that spans the cell, and so may join its ends too low. The search paired only minima whose O lie within 3.5 Å in the perfect film, and tried at most two hops between two O. But the film can shift two O together, so a last stage also allowed pairs whose O lie further apart, and any hop that was guessed to be low. It tried those that were likely to lower the way across, in up to six rounds. The long-range barrier is the top of the lowest way that was found from a site to its own periodic image, over the cell's lowest site, without the zero-point energy. The diffusivity D is that of one defect in equilibrium on the whole periodic network, as the mean of three axes. The search aims at the lowest way in any direction, so D is often that of one channel, which repeats from cell to cell. Rates are from harmonic transition-state theory with quantum modes and no thermal expansion, times Skodje and Truhlar's tunnelling factor for a parabolic barrier. A prefactor is one saddle's rate divided by exp(−barrier/kT), so it includes the zero-point energy, which the barrier leaves out. Every method's rate has r²SCAN's prefactor, in which any other mode within 15 cm⁻¹ of zero counts as 15. The modes are the whole cell's, at the search's settings. A site's share of the time includes its vibrations' free energy, and a rate from the lowest site counts only for that site's share. Only the sites and saddles that matter most were converged at 540 eV, and have their own hybrids and modes. The rest keep the search's energies, moved as those moved on average, though a hybrid can reorder them by a few tenths of an eV. A step's free energy is never taken as lower than that of either end. Where unconverged minima more than halved D in that way, the weightiest were converged too. A missed hop would make D too low, and a missed deeper site too high. A real film also has rarer and deeper sites than one cell, and other defects that trap, so fewer defects should move more slowly there. A formation energy has the Fermi level at the same method's conduction edge, with the atoms at rest, counts O from ½O₂ and H from ½H₂, and has Kumagai and Oba's correction for a charge's images, as the mean over the cell's converged structures at that charge. The level is the Fermi level at which the lowest forms that were found at the two charges tie, wherever they lie in the cell. It's counted from that edge, so one in the gap is negative. D at the edge is for the Fermi level at the conduction edge, if the proton freely becomes the cell's lowest hydride or, where that was searched, its lowest hydroxyl beside two trapped electrons, which are assumed not to move. It counts H's own three modes in each. A hydride can in fact hop, which may raise it by several decades where the (+1/−1) level is in the gap, while a lower form at −1 would lower it. A metal counts as bonded to O and to H within 2.65 and 2.45 Å for In, 2.6 and 2.35 Å for Sn and 2.5 and 2.25 Å for Zn. A bond to O is broken or made if it passes that by 0.15 Å on both sides. Each quantity is over those cells that have it.", "film's_making": "The film is modelled by 6 cubic and periodic cells of 150 atoms, with no surface and no hydrogen of their own. They're fully oxidised (In at +3, Sn at +4, Zn at +2), so no cation dopes them, and they have no carriers. A learned potential cooled each from a melt, at 30 K/ps from 1,900 to 700 K, at no pressure. Its cations began mixed at random, and cells so small can't show whether they would separate. 1 more of this film's cells was dropped for beginning to crystallise. r²SCAN relaxed the cells to zero pressure, though a cube keeps a shear stress, mostly of 1 to 2 GPa, and aged them: it put a vacancy (neutral, and +2) or a proton at each O, or a hydride beside each metal atom, relaxed, undid that and relaxed again, and kept forms that were over 0.04 eV lower with no O–O or metal–metal bond. A wider search can still find lower ones. A sputtered or ALD film isn't made so, and its structure may differ.", "known_errors": {"sites": "The following tests are of the same methods in amorphous In–Ga–Zn oxides, and not in this film. In six cells of different compositions, r²SCAN's search for the proton went on with more starts at every O and about 70% more hops, which lowered the lowest site in one, by 0.06 eV. An anneal by a learned potential, of 32 ps at up to 900 K, then led to a deeper site in two, by 0.12 and 0.18 eV (9 and 15% of the long-range barrier), or in all six, by up to 0.5, if changes that span the cell count. None of those cells was of lowered density. Some of a site's depth in a hybrid may be a gain of the film's that r²SCAN lacks. The remaining tests were of defects at single sites in such films. Forms in five compositions were relaxed again in cells eight times as large, in r²SCAN at the lower cutoff and with no new search. Some bare vacancies then gave their electrons to the band, and fell by 0.4 to 1.5 eV (30% of r²SCAN's gap or more), so the small cell can hold forms that a film wouldn't. They were all three neutral ones whose filled level lay within 0.3 eV of the conduction edge, three of 13 from there to 0.7, and seven of nine at +1 within 0.6, but none of 13 deeper forms. With electrons kept at the defect, 39 levels moved by 0.05 eV (root mean square; 4% of that gap), and 81 formation energies by 0.06, but 20 others, in which more than five atoms move over 0.5 Å, by 0.18 (15%). At the same structures, 16 r²SCAN levels differed in VASP by 0.04 eV, and 40 formation energies by 0.07 (root mean squares; 3 and 5% of the gap). From each method's conduction edge, 29 levels lay on average 0.57 eV higher in r²SCAN than in the RPA with G₀W₀'s edge, and 0.40 higher in HSE06 (19 and 14% of G₀W₀'s gap). DD-PBE0's and HISS's differed from the RPA's by 2 and 5% of it (root mean squares), though their gaps are 17% wider. Those tests were made before the hydroxyl was searched at −1. With about twice the starts its energy stayed within 0.05 eV at 17 of 24 sites, fell at six, by up to 0.3 eV (about 25% of r²SCAN's gap), and rose at one, by 0.4. A site then also starts from the whole cell's other minima, which lowered about one in eight, by a median of 0.3 eV and up to 1.2. Others may be missed by as much. In cells eight times as large, 20 forms with two electrons trapped beside one H were relaxed again too. Five of the nine whose filled level lay over r²SCAN's conduction edge or within 0.3 eV of it gave them to the band, but none of 11 deeper ones. With their electrons kept, their levels moved by 0.05 eV (root mean square; 3% of r²SCAN's gap). With the hydroxyl, 13 r²SCAN levels differed in VASP by 0.02 eV (2% of the gap), and 11 lay on average 0.57 eV over the RPA's, HSE06's 0.36 over, DD-PBE0's 0.04 under and HISS's 0.06 over (19, 12, 1 and 2% of G₀W₀'s gap). The correction for images puts its whole charge at the H, which by a model of two point charges lowers its level by about 0.02 eV.", "diffusion": "The following tests are of the same methods in amorphous In–Ga–Zn oxides, and not in this film. In six cells of different compositions, r²SCAN's search went on with more starts at every O and about 70% more hops, but within its limits on which minima it pairs. That moved the barrier by at most 0.04 eV (3%), and D at 300 °C by at most 0.4 of a decade. An anneal by a learned potential, of 32 ps at up to 900 K, then led to a deeper site in two, by 0.12 and 0.18 eV (9 and 15% of the barrier, and about a decade in D), or in all six, by up to 0.5, if changes that span the cell count. In 14 cells the lowest site and the two weightiest saddles were converged again in a cell eight times as large, in r²SCAN at the lower cutoff and with no new search. The heights of 27 saddles moved by 0.12 eV (root mean square; 9% of the mean barrier), and by up to 0.3, while 1 didn't converge. None of those cells was of lowered density. Some of a site's depth in a hybrid may be a gain of the film's that r²SCAN lacks. The remaining tests were of single hops in such films. At the full cutoff and with opposite finite differences, 12 hops' r²SCAN prefactors moved by 0.08 of a decade (root mean square; 20%), but the harmonic approximation itself wasn't tested. At the same structures, 31 r²SCAN barriers differed in VASP by 0.05 eV (root mean square; 6%). Against the RPA at the same structures, 36 barriers of defects with H were on average 12% lower in r²SCAN, and 7 to 8% in HSE06 and DD-PBE0, while HISS's scattered by 12%. For 24 of bare vacancies, the root mean square difference was 5% in HSE06 and DD-PBE0, 10% in r²SCAN and 14% in HISS."}, "lab_check": {"sites": "Nothing that this method gives for defects in this film has been checked against measurements. Against six measured amorphous oxides with Sn or Mg, HSE06's gaps were on average 31% too narrow, and HISS's and DD-PBE0's 12 and 15% off (root mean squares). What follows is of the same method in oxides of In, Ga and Zn alone. We found no measured thermodynamic level or formation energy of this defect in an amorphous film, so those and their trends with composition are unchecked. r²SCAN and HSE06 make H a shallow donor in crystalline ZnO, In₂O₃ and β-Ga₂O₃, as H or muonium is observed to be, while DD-PBE0 and HISS put its (+1/−1) level 0.3 eV under β-Ga₂O₃'s conduction edge. In dense amorphous InGaZnO₄ each method makes the lowest H⁺ stabler than the lowest H⁻ up to the conduction edge, in all eight cells, and in HSE06 no neutral atom was stable at any of 58 sites, as measured carriers and muons imply. A hydroxyl beside two trapped electrons, which was searched after that check, is stabler than the cell's lowest H⁺ at the edge in one of them in DD-PBE0 and HISS, and in none in r²SCAN or HSE06. With no bar set, H⁻'s filled level there (at the 50 or so sites where it stood out from the valence band) was on average 27% shallower in HSE06 than a measured state that grows with H but may be OH's, and 3 to 6% deeper in HISS and DD-PBE0. Five of hydrogen's harmonic wavenumbers in crystalline ZnO and In₂O₃ were 5.3% from measured ones in r²SCAN (root mean square, with the stretches' anharmonicity taken out), which just misses our bar of 5%. HSE06's gap of amorphous InGaZnO₄ is 21% under measured ones, and DD-PBE0's and HISS's are 8 to 9% over.", "diffusion": "Nothing that this method gives for defects in this film has been checked against measurements. Against six measured amorphous oxides with Sn or Mg, HSE06's gaps were on average 31% too narrow, and HISS's and DD-PBE0's 12 and 15% off (root mean squares). What follows is of the same method in oxides of In, Ga and Zn alone. For H⁺ in crystalline In₂O₃, HSE06's diffusivity at 450 °C was 6 times the measured one, within our bar of 30 times, but its activation energy was 44% (0.21 eV) too high, which misses our bar of 25%. In amorphous InGaZnO₄, HSE06's diffusivity (a geometric mean of eight cells) was off from four measured ones by a factor of 12 (from the logarithms' root mean square), within the bar of 30, being about 12 times too low at 100 °C and 19 times too high at 400. Its activation energy was 54% (0.44 eV) over the slope through those four, which misses the bar of 25%, and the other methods' were 46 to 68% over. The search was widened after the first comparison, in which HSE06 had a factor of 14 and 61%. The four are from one study, by way of a later paper's figure, of films rich in H whose ratio we took to be 1:1:1, and don't lie on one line: deuterium's slope up to 200 °C is 0.89 eV, and H's from 300 °C is 1.29. In crystalline ZnO, where we set no bar as measured slopes disagree, HSE06's diffusivity at 300 °C was about 85 times two measured ones, which traps may lower. Models of films' anneals and transistors' drift that were built on like calculations have missed their tests against measurements."}, "density_g/cm³": 6.49, "cells": 6, "the level (+1/−1) between a cell's lowest forms, with H⁻ alone at −1, from the conduction edge, in eV": {"cells": 6, "mean": {"r²SCAN": 1.31, "HSE06": 1.21, "DD-PBE0": 0.88, "HISS": 0.85, "HSE06, relaxed": 1.15}, "standard_deviation": {"r²SCAN": 0.18, "HSE06": 0.19, "DD-PBE0": 0.19, "HISS": 0.22, "HSE06, relaxed": 0.19}, "least": {"r²SCAN": 1.03, "HSE06": 0.9, "DD-PBE0": 0.57, "HISS": 0.48, "HSE06, relaxed": 0.86}, "most": {"r²SCAN": 1.48, "HSE06": 1.4, "DD-PBE0": 1.06, "HISS": 1.07, "HSE06, relaxed": 1.32}}, "the level (+1/−1) between a cell's lowest forms, with the lower of H⁻ and a hydroxyl beside two trapped electrons, from the conduction edge, in eV": {"cells": 6, "mean": {"r²SCAN": 0.91, "HSE06": 0.75, "DD-PBE0": 0.43, "HISS": 0.46, "HSE06, relaxed": 0.7}, "standard_deviation": {"r²SCAN": 0.2, "HSE06": 0.21, "DD-PBE0": 0.22, "HISS": 0.28, "HSE06, relaxed": 0.21}, "least": {"r²SCAN": 0.62, "HSE06": 0.41, "DD-PBE0": 0.08, "HISS": 0.01, "HSE06, relaxed": 0.37}, "most": {"r²SCAN": 1.21, "HSE06": 1.05, "DD-PBE0": 0.73, "HISS": 0.75, "HSE06, relaxed": 0.99}, "note": "In 5 of those cells it rests on a trap that is shallow in r²SCAN, and half or more of such forms ionised in a larger cell of an In–Ga–Zn oxide."}, "a cell's lowest formation energy at charge +1, with the Fermi level at the conduction edge, in eV": {"cells": 6, "mean": {"r²SCAN": -1.58, "HSE06": -1.5, "DD-PBE0": -1.18, "HISS": -1.27, "HSE06, relaxed": -1.44}, "standard_deviation": {"r²SCAN": 0.16, "HSE06": 0.14, "DD-PBE0": 0.15, "HISS": 0.2, "HSE06, relaxed": 0.14}, "least": {"r²SCAN": -1.74, "HSE06": -1.67, "DD-PBE0": -1.36, "HISS": -1.55, "HSE06, relaxed": -1.62}, "most": {"r²SCAN": -1.34, "HSE06": -1.28, "DD-PBE0": -0.95, "HISS": -0.99, "HSE06, relaxed": -1.23}}, "a cell's lowest formation energy at charge −1 as H⁻, with the Fermi level at the conduction edge, in eV": {"cells": 6, "mean": {"r²SCAN": 1.05, "HSE06": 0.92, "DD-PBE0": 0.58, "HISS": 0.42, "HSE06, relaxed": 0.86}, "standard_deviation": {"r²SCAN": 0.3, "HSE06": 0.31, "DD-PBE0": 0.31, "HISS": 0.34, "HSE06, relaxed": 0.31}, "least": {"r²SCAN": 0.68, "HSE06": 0.53, "DD-PBE0": 0.19, "HISS": -0.04, "HSE06, relaxed": 0.49}, "most": {"r²SCAN": 1.4, "HSE06": 1.32, "DD-PBE0": 0.98, "HISS": 0.92, "HSE06, relaxed": 1.27}}, "the long-range barrier at charge +1, in eV": {"cells": 6, "mean": {"r²SCAN": 1.34, "HSE06": 1.42, "DD-PBE0": 1.44, "HISS": 1.6, "HSE06, relaxed": 1.41}, "standard_deviation": {"r²SCAN": 0.19, "HSE06": 0.2, "DD-PBE0": 0.2, "HISS": 0.26, "HSE06, relaxed": 0.19}, "least": {"r²SCAN": 1.04, "HSE06": 1.09, "DD-PBE0": 1.1, "HISS": 1.22, "HSE06, relaxed": 1.08}, "most": {"r²SCAN": 1.58, "HSE06": 1.64, "DD-PBE0": 1.65, "HISS": 1.87, "HSE06, relaxed": 1.61}}, "D's activation energy from 100 to 400 °C, in eV": {"cells": 6, "mean": {"r²SCAN": 1.23, "HSE06": 1.3, "DD-PBE0": 1.32, "HISS": 1.51, "HSE06, relaxed": 1.31}, "standard_deviation": {"r²SCAN": 0.15, "HSE06": 0.16, "DD-PBE0": 0.17, "HISS": 0.25, "HSE06, relaxed": 0.14}, "least": {"r²SCAN": 0.94, "HSE06": 1.0, "DD-PBE0": 1.0, "HISS": 1.07, "HSE06, relaxed": 1.04}, "most": {"r²SCAN": 1.38, "HSE06": 1.47, "DD-PBE0": 1.49, "HISS": 1.77, "HSE06, relaxed": 1.44}}, "the formation energy at charge +1 at the top of the lowest way of hops across a cell, with the Fermi level at the conduction edge, in eV": {"cells": 6, "mean": {"r²SCAN": -0.23, "HSE06": -0.07, "DD-PBE0": 0.25, "HISS": 0.33, "HSE06, relaxed": -0.04}, "standard_deviation": {"r²SCAN": 0.11, "HSE06": 0.11, "DD-PBE0": 0.11, "HISS": 0.09, "HSE06, relaxed": 0.1}, "least": {"r²SCAN": -0.37, "HSE06": -0.19, "DD-PBE0": 0.14, "HISS": 0.22, "HSE06, relaxed": -0.15}, "most": {"r²SCAN": -0.11, "HSE06": 0.05, "DD-PBE0": 0.38, "HISS": 0.42, "HSE06, relaxed": 0.11}}, "log10 of D, in cm²/s, at 100 °C": {"cells": 6, "mean": {"r²SCAN": -18.6, "HSE06": -19.3, "DD-PBE0": -19.5, "HISS": -21.5, "HSE06, relaxed": -19.3}, "standard_deviation": {"r²SCAN": 1.8, "HSE06": 1.6, "DD-PBE0": 1.7, "HISS": 2.5, "HSE06, relaxed": 1.4}}, "log10 of D, in cm²/s, at 200 °C": {"cells": 6, "mean": {"r²SCAN": -15.1, "HSE06": -15.6, "DD-PBE0": -15.7, "HISS": -17.2, "HSE06, relaxed": -15.6}, "standard_deviation": {"r²SCAN": 1.4, "HSE06": 1.2, "DD-PBE0": 1.2, "HISS": 1.8, "HSE06, relaxed": 1.1}}, "log10 of D, in cm²/s, at 300 °C": {"cells": 6, "mean": {"r²SCAN": -12.8, "HSE06": -13.2, "DD-PBE0": -13.3, "HISS": -14.4, "HSE06, relaxed": -13.2}, "standard_deviation": {"r²SCAN": 1.1, "HSE06": 1.0, "DD-PBE0": 1.0, "HISS": 1.3, "HSE06, relaxed": 0.9}}, "log10 of D, in cm²/s, at 400 °C": {"cells": 6, "mean": {"r²SCAN": -11.2, "HSE06": -11.5, "DD-PBE0": -11.5, "HISS": -12.4, "HSE06, relaxed": -11.5}, "standard_deviation": {"r²SCAN": 1.0, "HSE06": 0.8, "DD-PBE0": 0.9, "HISS": 1.1, "HSE06, relaxed": 0.8}}, "log10 of D at the edge, in cm²/s, at 100 °C": {"cells": 6, "mean": {"r²SCAN": -18.6, "HSE06": -19.3, "DD-PBE0": -19.5, "HISS": -21.5, "HSE06, relaxed": -19.3}, "standard_deviation": {"r²SCAN": 1.8, "HSE06": 1.6, "DD-PBE0": 1.7, "HISS": 2.5, "HSE06, relaxed": 1.4}}, "log10 of D at the edge, in cm²/s, at 200 °C": {"cells": 6, "mean": {"r²SCAN": -15.1, "HSE06": -15.6, "DD-PBE0": -15.7, "HISS": -17.2, "HSE06, relaxed": -15.6}, "standard_deviation": {"r²SCAN": 1.4, "HSE06": 1.2, "DD-PBE0": 1.2, "HISS": 1.8, "HSE06, relaxed": 1.1}}, "log10 of D at the edge, in cm²/s, at 300 °C": {"cells": 6, "mean": {"r²SCAN": -12.8, "HSE06": -13.2, "DD-PBE0": -13.3, "HISS": -14.4, "HSE06, relaxed": -13.2}, "standard_deviation": {"r²SCAN": 1.1, "HSE06": 1.0, "DD-PBE0": 1.0, "HISS": 1.3, "HSE06, relaxed": 0.9}}, "log10 of D at the edge, in cm²/s, at 400 °C": {"cells": 6, "mean": {"r²SCAN": -11.2, "HSE06": -11.5, "DD-PBE0": -11.5, "HISS": -12.4, "HSE06, relaxed": -11.5}, "standard_deviation": {"r²SCAN": 1.0, "HSE06": 0.8, "DD-PBE0": 0.9, "HISS": 1.1, "HSE06, relaxed": 0.8}}, "r²SCAN's_energy_at_charge_+1,_over_its_cell's_mean,_by_the_metals_about_the_O_eV": {"In2Zn": "-0.48, with a standard deviation of 0.31 over the 9 of 9 such O that have a value", "SnZn2": "-0.40, with a standard deviation of 0.38 over the 12 of 12 such O that have a value", "In3": "-0.26, with a standard deviation of 0.24 over the 8 of 8 such O that have a value", "InSnZn": "-0.23, with a standard deviation of 0.29 over the 61 of 62 such O that have a value", "InZn3": "-0.21, with a standard deviation of 0.33 over the 13 of 13 such O that have a value", "SnZn3": "-0.15, with a standard deviation of 0.25 over the 11 of 11 such O that have a value", "In2Zn2": "-0.12, with a standard deviation of 0.36 over the 30 of 30 such O that have a value", "Sn2Zn": "-0.10, with a standard deviation of 0.30 over the 36 of 39 such O that have a value", "InSnZn2": "-0.08, with a standard deviation of 0.32 over the 49 of 50 such O that have a value", "In3Zn": "-0.04, with a standard deviation of 0.44 over the 17 of 17 such O that have a value", "In2Sn": "-0.03, with a standard deviation of 0.29 over the 36 of 37 such O that have a value", "In2SnZn": "0.11, with a standard deviation of 0.38 over the 49 of 51 such O that have a value", "InSn2": "0.13, with a standard deviation of 0.29 over the 70 of 75 such O that have a value", "In3Sn": "0.15, with a standard deviation of 0.39 over the 14 of 14 such O that have a value", "Sn2Zn2": "0.22, with a standard deviation of 0.36 over the 20 of 20 such O that have a value", "Sn3": "0.25, with a standard deviation of 0.37 over the 16 of 17 such O that have a value", "InSn2Zn": "0.30, with a standard deviation of 0.36 over the 30 of 31 such O that have a value", "In2Sn2": "0.42, with a standard deviation of 0.33 over the 20 of 20 such O that have a value"}}